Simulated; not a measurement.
{"formula": "WNi12Sn3", "space_group": "P4/mmm", "property": "electric field gradients and quadrupole couplings", "method": {"name": "r²SCAN", "program": "our DFT code", "known_error": "In our tests on 74 crystals, 83 quadrupole couplings of various elements lay typically 10% from the measured ones, and within 25% four times in five, though small ones can be far off."}, "notes": ["The gradients are for atoms at rest. Vzz is the tensor's principal value of largest size. A coupling is the size of eQVzz/h, for the isotope's tabulated quadrupole moment Q (Stone, IAEA, INDC(NDS)-0833, 2021). A site's number counts its element's sites in the structure's order.", "Spin–orbit coupling is left out, which can move the gradients at and beside W and Sn. In our tests it moved some heavy elements' by next to nothing, and Bi's in Bi₂Se₃ by over half.", "We haven't compared a gradient at W with measurement, so the known error doesn't cover it."], "caution": "Some of these results are doubtful; see the notes after them.", "values": {"sites": {"W": {"Vzz_1e21_V_per_m2": 7.64, "asymmetry": 0.0}, "Ni1": {"Vzz_1e21_V_per_m2": -3.24, "asymmetry": 0.0, "Vzz_axis": "along c", "isotope": "61Ni", "quadrupole_coupling_size_MHz": 12.7, "highest_NQR_line_MHz": 6.35}, "Ni2": {"Vzz_1e21_V_per_m2": -4.17, "asymmetry": 0.0, "Vzz_axis": "along c", "isotope": "61Ni", "quadrupole_coupling_size_MHz": 16.3, "highest_NQR_line_MHz": 8.16}, "Ni3": {"Vzz_1e21_V_per_m2": -3.39, "asymmetry": 0.0, "Vzz_axis": "along c", "isotope": "61Ni", "quadrupole_coupling_size_MHz": 13.3, "highest_NQR_line_MHz": 6.64}, "Ni4": {"Vzz_1e21_V_per_m2": -3.73, "asymmetry": 0.56, "Vzz_axis": "at right angles to c", "isotope": "61Ni", "quadrupole_coupling_size_MHz": 14.6, "highest_NQR_line_MHz": 7.67}, "Ni5": {"Vzz_1e21_V_per_m2": -3.91, "asymmetry": 0.21, "Vzz_axis": "at right angles to c", "isotope": "61Ni", "quadrupole_coupling_size_MHz": 15.3, "highest_NQR_line_MHz": 7.72}, "Sn1": {"Vzz_1e21_V_per_m2": 0.03}, "Sn2": {"Vzz_1e21_V_per_m2": 1.84, "asymmetry": 0.0}}}, "structure": {"cell": {"a": 3.671, "c": 14.625}, "sites": [["W", "1a", 0, 0, 0], ["Ni", "1c", 0.5, 0.5, 0], ["Ni", "1d", 0.5, 0.5, 0.5], ["Ni", "2h", 0.5, 0.5, 0.244], ["Ni", "4i", 0, 0.5, 0.1163], ["Ni", "4i", 0, 0.5, 0.373], ["Sn", "1b", 0, 0, 0.5], ["Sn", "2g", 0, 0, 0.2488]], "relaxed_in": "r²SCAN", "starting_structure": "a calculated one from the Alexandria database"}, "ground_state": {"method": "r²SCAN", "program": "our DFT code", "energy_above_hull_meV_per_atom": 24, "magnetic_order": "none"}, "notes_on_the_results": {"notes": ["By Löwdin's projections, Ni2's d orbitals hold 8.93 electrons, and dxy + dx²−y² − (dxz + dyz)/2 − dz² is −0.03, with z along the axis of Vzz; Ni4's d orbitals hold 8.85 electrons, and dxy + dx²−y² − (dxz + dyz)/2 − dz² is −0.06, with z along the axis of Vzz; Ni5's d orbitals hold 8.93 electrons, and dxy + dx²−y² − (dxz + dyz)/2 − dz² is −0.03, with z along the axis of Vzz. These counts move charge from anions to cations, so they compare only between sites with like neighbours, and to about 0.03 electron. A positive imbalance makes Vzz more positive, but uneven p orbitals, which aren't counted, often outweigh it.", "The gradient at Ni1, Ni2, Ni3, Ni4 and Ni5 is less sure than the known error says. In our repeats of gradients over 0.3 × 10²¹ V/m² that passed our other checks, our DFT code's and VASP's sizes differed by over a quarter at 17 of 48 sites of Ni and 12 of 44 of Ir, against 4% of all others.", "At W, Sn1 and Sn2, a coarser mesh of k-points may change the gradient by up to a quarter, or by 0.04 × 10²¹ V/m² where it is small.", "At Sn1 the asymmetry comes out as 0.00. Only Vzz is given as a value, and it shows only that the gradient is near zero, since in a metal so small a one may be mostly the k-mesh's noise."]}, "run_times": {"this_property": ["Our DFT code, r²SCAN single point with electric field gradients (16 atoms, 864 k-points): 30 s on 16 vCPUs (Intel Xeon).", "Our DFT code, r²SCAN single point with electric field gradients (16 atoms, 484 k-points): 38 s on 4 vCPUs (AMD EPYC).", "Our DFT code, r²SCAN single point (16 atoms, 1,014 k-points): 72 s on 16 vCPUs (Intel Xeon).", "Together these used 30 vCPU-minutes."]}}